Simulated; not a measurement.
{"formula": "Sc3Pt2Au", "space_group": "P4/mmm", "property": "relaxed structure and formation energy", "method": {"name": "r²SCAN", "program": "dft", "known_error": "On alloys and other crystals with few anions or none in our tests, it missed measured formation enthalpies by 0.05 eV per atom and volumes by 1.5% on average. Its competing phases and elements may have used any of our builds. Put on one zero, their energies agreed within 0.13 meV per atom in nine of ten, but about one magnetic run in fifty ended in another state."}, "notes": ["A learned potential took the relaxation's first steps, and DFT finished it. No distortion of lower symmetry was looked for, except any that an order of spins or orbitals brings, so the crystal may be unstable against one.", "The values with spin–orbit coupling rest on a further run, with no atom moved. All the others leave it out.", "The hull is built from a list of measured and predicted phases of these elements, in the same method. Most of those were relaxed by a learned potential and then loosely by DFT, which in a few left the potential's cell as it was.", "In our tests the cohesive energies of 22 transition metals missed by 0.4 eV per atom on average, and a compound carries its elements' errors in proportion.", "The states at the Fermi level are averaged over about 0.1 eV.", "A label such as Sc1 counts that element's sites, in the structure's order.", "The formation energy is relative to hcp Sc (ferromagnetic in r²SCAN, unlike the real metal; the moments lower that metal by about 40 meV per Sc atom), fcc Pt and fcc Au.", "Our list of phases has no other structure of this formula, so none was compared."], "structure": {"cell": {"a": 3.296, "c": 10.082}, "sites": [["Sc", "1a", 0, 0, 0], ["Sc", "2g", 0, 0, 0.3236], ["Pt", "2h", 0.5, 0.5, 0.1621], ["Au", "1d", 0.5, 0.5, 0.5]], "relaxed_in": "r²SCAN", "before_relaxation": {"source": "a calculated one from the Alexandria database", "space_group": "P4/mmm", "cell": {"a": 3.323, "c": 10.083}, "sites": [["Sc", "1a", 0, 0, 0], ["Sc", "2g", 0, 0, 0.3252], ["Pt", "2h", 0.5, 0.5, 0.1619], ["Au", "1d", 0.5, 0.5, 0.5]]}}, "values": {"formation_energy_eV_per_atom": -1.16, "energy_above_hull_meV_per_atom": 7, "cohesive_energy_eV_per_atom": 5.64, "band_gap_eV": 0.0, "states_at_fermi_level_per_eV_per_atom": 0.57, "unenhanced_sommerfeld_coefficient_mJ_per_K2_per_mol_of_atoms": 1.35, "density_g_per_cm3": 10.94, "volume_Å3_per_atom": 18.26, "magnetic_order": "none", "formation_energy_with_spin_orbit_eV_per_atom": -1.157, "band_gap_with_spin_orbit_eV": 0.0, "states_at_fermi_level_with_spin_orbit_per_eV_per_atom": 0.5, "dimensions_of_bonding": 3, "is_polar": false, "nearest_neighbours_Å": {"Sc–Pt": 2.84, "Sc–Au": 2.93}, "neighbours": {"Sc1": "8 Pt at 2.85 Å and 6 Sc (2 at 3.26 and 4 at 3.30 Å)", "Sc2": "4 Pt at 2.84 Å, 4 Au at 2.93 Å and 6 Sc (1 at 3.26, 4 at 3.30 and 1 at 3.56 Å)", "Pt": "8 Sc (4 at 2.84 and 4 at 2.85 Å), 5 Pt (1 at 3.27 and 4 at 3.30 Å) and 1 Au at 3.41 Å", "Au": "8 Sc at 2.93 Å, 4 Au at 3.30 Å and 2 Pt at 3.41 Å"}, "lowest_mixture_of_other_formulas": [{"formula": "ScPt", "space_group": "Cmcm", "share_of_atoms": 0.667, "formation_energy_eV_per_atom": -1.32, "structure_is_from": "OQMD"}, {"formula": "ScAu", "space_group": "Cmcm", "share_of_atoms": 0.333, "formation_energy_eV_per_atom": -0.86, "structure_is_by_analogy": true}], "energy_above_that_mixture_meV_per_atom": 7}, "notes_on_the_results": {"notes": ["The ScPt in the mixture lies 15 meV per atom below a measured form, which is in space group Pm-3m (COD 1523662).", "The ScAu in the mixture lies 5 meV per atom below a measured form, which is in space group Pm-3m (COD 1510291).", "The relaxed crystal is itself among the listed phases, one from Alexandria.", "No lower state came from starting with parallel or opposed spins."]}, "run_times": {"relaxation_and_ground_state": ["The learned potential PET-MAD, first guess at the structure, which DFT may not use (6 atoms): 15 s on 4 vCPUs (AMD EPYC).", "r²SCAN single point, 12 runs: from 6 s (6 atoms, 288 k-points, light settings) to 19 s (12 atoms, 144 k-points, spin-polarised, light settings) on 4 vCPUs (AMD EPYC), summing to 2.4 min.", "r²SCAN relaxation (6 atoms, 384 k-points, 5 steps): 14 s on 4 vCPUs (AMD EPYC).", "r²SCAN single point with band energies (6 atoms, 392 k-points, bands at 205 k-points): 16 s on 4 vCPUs (AMD EPYC).", "r²SCAN single point with density of states (6 atoms, 243 k-points, 1,944-point k-mesh for the density of states): 10 s on 4 vCPUs (AMD EPYC).", "r²SCAN+SOC single point with density of states (6 atoms, 243 k-points, 1,944-point k-mesh for the density of states): 16 s on 16 vCPUs (AMD EPYC).", "Together these used 18 vCPU-minutes."]}}